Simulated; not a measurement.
{"formula": "PdSn6Bi2", "space_group": "P-62m", "property": "orbital make-up of the electronic states", "method": {"name": "r²SCAN+rVV10, with Löwdin's projections of the states", "program": "our DFT code", "known_error": "In our tests on 61 crystals, our DFT code and VASP agreed within 0.05 eV on a centre and 1 point on a share nine times in ten, but another choice of orbitals often changes a share by 10 to 60% of itself, and typically moves a centre by 0.1 eV, or by 0.3 for an early metal's d and 0.7 for a metal's p."}, "notes": ["Our DFT code projects the states on free atoms' orbitals, made orthogonal by Löwdin's method, and our own script averages over energy, so counts and shares are approximate.", "A shell's centre is the mean energy of the middle 80% of its filled states, over all its element's atoms, and its marks are the means around their 10% and 90% points. Its count includes its share of the bonds, so a formally empty shell has one too.", "Energies are from the Fermi level, and states are counted down to −12 eV, or −17 for Sn 5s, Sn 5p, Bi 6s and Bi 6p. A shell may have gaps between its marks, so its centre is a mean and needn't be a level. Weight in a distant band can pull a mark far out, and the centre too.", "Densities of states are of both spins, and are converged to about 5%, except beside narrow peaks and in dips. Those at the Fermi level are averaged over about 0.1 eV, so beside a steep edge they take in its tail.", "The rest of the states lies in shells that aren't named, such as most elements' outer s, or in no orbital, as between the atoms. Most metals' empty p shells aren't projected on, so their neighbours' counts and shares take in part of that weight.", "These states are calculated without spin–orbit coupling, which would split Bi 6p and Sn 5p."], "structure": {"cell": {"a": 8.157, "c": 4.229}, "sites": [["Pd", "1a", 0, 0, 0], ["Sn", "3f", 0.3543, 0, 0], ["Sn", "3g", 0.767, 0, 0.5], ["Bi", "2d", "1/3", "2/3", 0.5]], "relaxed_in": "r²SCAN+rVV10", "starting_structure": "a calculated one from the Alexandria database"}, "values": {"filled_shells": {"Pd 4d": {"electrons_per_atom": 9.3, "centre_eV": -3.84, "lower_mark_eV": -5.7, "upper_mark_eV": -2.4}, "Sn 5s": {"electrons_per_atom": 1.7, "centre_eV": -6.6, "lower_mark_eV": -9.8, "upper_mark_eV": -1.7}, "Sn 5p": {"electrons_per_atom": 2.3, "centre_eV": -3.28, "lower_mark_eV": -9.0, "upper_mark_eV": -0.6}, "Bi 6s": {"electrons_per_atom": 1.9, "centre_eV": -10.86, "lower_mark_eV": -12.2, "upper_mark_eV": -4.6}, "Bi 6p": {"electrons_per_atom": 3.0, "centre_eV": -3.14, "lower_mark_eV": -7.5, "upper_mark_eV": -0.6}}, "states_at_the_fermi_level_per_eV_per_atom": 0.41, "mean_states_per_eV_per_atom_in_ranges_from_the_fermi_level": {"−1.5 to 0 eV": 0.49, "−0.3 to 0 eV": 0.43, "0 to 0.3 eV": 0.46, "0 to 1.5 eV": 0.48}, "shares_at_the_fermi_level_percent": {"Sn 5p": 50, "Bi 6p": 25, "Sn 5s": 14, "Pd 4d": 5, "Bi 6s": 3, "the rest": 4}, "states_at_the_fermi_level_per_eV_per_atom_of_its_element": {"Pd 4d": 0.18, "Sn 5s": 0.085, "Sn 5p": 0.3, "Bi 6s": 0.057, "Bi 6p": 0.45}}, "ground_state": {"method": "r²SCAN+rVV10", "program": "our DFT code", "energy_above_hull_meV_per_atom": 121, "magnetic_order": "none"}, "notes_on_the_results": {"notes": ["Within 1.5 eV of the Fermi level the density of states, per eV and atom and averaged over about 0.1 eV, is highest (0.57) at the lower end of that range. Within 1.5 eV of the Fermi level it is lowest (0.39) at −1.25 eV."]}, "run_times": {"this_property": ["Our DFT code, r²SCAN+rVV10 single point with density of states (9 atoms, 225 k-points, 1,600-point k-mesh for the density of states): 30 s on 16 vCPUs (AMD EPYC)."]}}